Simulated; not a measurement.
{"material": "HfNBr on GaGeTe", "family": "stacked monolayers of unlike semiconductors", "design": {"first": "GaGeTe", "second": "HfNBr"}, "what": "The band offsets of one monolayer on another. The barrier for an electron is the second sheet's conduction edge less the first's, and for a hole the first's valence edge less the second's. Where a sheet's two faces are of different elements, the one named last faces the other sheet. A polar sheet's free structure may be given either way up. No sheet's stability was tested. Structures are Cartesian, in Å.", "method": "Each free sheet is relaxed in r²SCAN+rVV10 within its structure type, after a rough relaxation in PBEsol. Its band edges against the vacuum are HSE06's, with r²SCAN's shift by spin–orbit coupling. A slightly strained common cell, relaxed in r²SCAN+rVV10, adds the dipole that joining makes. It stands for a twisted or incommensurate stack, on which the spacing and binding depend. The sheets' mixing of states and screening of each other are left out, as are excitons, and an alloy is one ordered cell. All is in VASP, without spin polarisation.", "check_against_measurements": {"summary": "No barrier for electrons was scored against a measurement in this family. Five between dichalcogenides of Mo, W or Pt were missed by 0.07 eV on average (Baranowski 2017, Li 2021, Catanzaro 2023, Zhao 2024, Zhang 2025). The one that was found for another sheet, from MoS₂ into BN, is converted from two measurements for holes that disagree (Xing 2020, Huberich 2026), and the calculation is 1.3 eV under their mean. The barrier for holes failed its check, mostly through doubtful measurements that it missed by up to 2.8 eV, as from WSe₂ into SnS₂ (Zribi 2019). It was 0.4 to 0.5 eV too small into BN from three dichalcogenides (Ulstrup 2019, Sushko 2020, Magorrian 2022), and 0.4 too large from MoSe₂ into PbI₂ (Xiao 2020). From WS₂ into GaS it is 0.97 eV, against 0.58 for stoichiometric GaS and 0.92 for a sulphur-poor film (Lu 2021). The least change below is a guess from those misses. No binding energy was checked.", "properties": {"barrier for electrons": {"bar": "unchecked", "least_change_taken_as_resolved": "0.6 eV"}}, "failed": {"barrier for holes": "an error in a change of 1.12 eV, against a bar of 0.35 and 1.07 for predicting no change, mostly through three doubtful measurements among nine"}}, "caution": "Some of these results are doubtful; see the notes after them.", "first": {"name": "GaGeTe", "formula": "GaGeTe", "structure_type": "a honeycomb of Ge between two of GaTe", "edges_against_the_facing_vacuum_eV": {"r2SCAN": {"valence": -5.167, "conduction": -3.912}, "HSE06": {"valence": -5.391, "conduction": -3.722}, "HSE06_with_spin_orbit_shift": {"valence": -5.299, "conduction": -3.714}}, "edges_in_this_cell's_zone": ["0.07 Å⁻¹ from Γ", "Γ"], "gap_eV": 1.585, "least_direct_gap_eV": 1.588, "vacuum_rise_from_far_to_facing_side_eV": 0.0, "before_relaxing": {"symbols": ["Ga", "Ge", "Te", "Ge", "Ga", "Te"], "cell": [[4.131088, 0.0, 0.0], [-2.065544, 3.577627, 0.0], [0.0, 0.0, 22.272338]], "positions": [[0.0, 0.0, 14.005395], [0.0, 0.0, 11.530852], [0.0, 2.385085, 15.272338], [2.065544, 1.192542, 10.741486], [2.065544, 1.192542, 8.266943], [0.0, 2.385085, 7.0]]}, "relaxed": {"symbols": ["Ga", "Ge", "Te", "Ge", "Ga", "Te"], "cell": [[4.049257, 0.0, 0.0], [-2.024629, 3.50676, 0.0], [0.0, 0.0, 22.171237]], "positions": [[0.0, 0.0, 13.910005], [0.0, 0.0, 11.484491], [0.0, 2.33784, 15.171237], [2.024629, 1.16892, 10.686745], [2.024629, 1.16892, 8.261232], [0.0, 2.33784, 7.0]]}}, "second": {"name": "HfNBr", "formula": "HfNBr", "structure_type": "like β-ZrNCl", "edges_against_the_facing_vacuum_eV": {"r2SCAN": {"valence": -6.532, "conduction": -4.19}, "HSE06": {"valence": -6.974, "conduction": -3.95}, "HSE06_with_spin_orbit_shift": {"valence": -6.949, "conduction": -3.977}}, "edges_in_this_cell's_zone": ["0.17 Å⁻¹ from Γ", "K"], "gap_eV": 2.972, "least_direct_gap_eV": 3.448, "vacuum_rise_from_far_to_facing_side_eV": 0.0, "before_relaxing": {"symbols": ["Br", "Hf", "N", "N", "Hf", "Br"], "cell": [[3.62, 0.0, 0.0], [-1.81, 3.135012, 0.0], [0.0, 0.0, 20.620879]], "positions": [[1.81, 1.045004, 7.0], [0.0, 0.0, 9.010439], [-0.0, 2.090008, 9.460439], [0.0, 0.0, 11.160439], [-0.0, 2.090008, 11.610439], [1.81, 1.045004, 13.620879]]}, "relaxed": {"symbols": ["Br", "Hf", "N", "N", "Hf", "Br"], "cell": [[3.603052, 0.0, 0.0], [-1.801526, 3.120334, 0.0], [0.0, 0.0, 20.526347]], "positions": [[1.801526, 1.040111, 7.0], [0.0, -0.0, 8.972012], [0.0, 2.080223, 9.402258], [0.0, -0.0, 11.124088], [0.0, 2.080223, 11.554334], [1.801526, 1.040111, 13.526347]]}}, "alignment": "type II, with electrons in HfNBr and holes in GaGeTe, 1.23 eV apart", "barriers_from_first_into_second_eV": {"electron": -0.355, "hole": 1.742}, "stack": {"principal_strains": [[0.0138, 0.0138], [-0.0133, -0.0133]], "spacing_A": 3.654, "rigid_binding_meV_per_A2": 13.03, "rise_of_second_sheet_by_the_dipole_eV": -0.092, "before_relaxing": {"symbols": ["Ga", "Ge", "Te", "Ge", "Ga", "Te", "Ga", "Ge", "Te", "Ge", "Ga", "Te", "Ga", "Ge", "Te", "Ge", "Ga", "Te", "Br", "Hf", "N", "N", "Hf", "Br", "Br", "Hf", "N", "N", "Hf", "Br", "Br", "Hf", "N", "N", "Hf", "Br", "Br", "Hf", "N", "N", "Hf", "Br"], "cell": [[7.110464, 0.0, 0.0], [3.555233, 6.157842, 0.0], [0.0, 0.0, 32.162584]], "positions": [[0.0, 0.0, 13.910005], [0.0, 0.0, 11.484491], [2.370155, -0.0, 15.171237], [4.74031, 4.105227, 10.686745], [4.74031, 4.105227, 8.261232], [2.370155, -0.0, 7.0], [3.555232, 2.052614, 13.910005], [3.555232, 2.052614, 11.484491], [5.925387, 2.052614, 15.171237], [4.740309, -1e-06, 10.686745], [4.740309, -1e-06, 8.261232], [5.925387, 2.052614, 7.0], [7.110464, 4.105228, 13.910005], [7.110464, 4.105228, 11.484491], [2.370155, 4.105228, 15.171237], [1.185078, 2.052613, 10.686745], [1.185078, 2.052613, 8.261232], [2.370155, 4.105228, 7.0], [2.087616, 1.196307, 25.162584], [2.087616, 3.248921, 23.190572], [3.865232, 2.222614, 22.760326], [2.087616, 3.248921, 21.038496], [3.865232, 2.222614, 20.60825], [2.087616, 1.196307, 18.636237], [5.642848, 1.196307, 25.162584], [5.642848, 3.248921, 23.190572], [7.420464, 2.222614, 22.760326], [5.642848, 3.248921, 21.038496], [7.420464, 2.222614, 20.60825], [5.642848, 1.196307, 18.636237], [3.865232, 4.275228, 25.162584], [0.31, 0.17, 23.190572], [5.642849, 5.301535, 22.760326], [0.31, 0.17, 21.038496], [5.642849, 5.301535, 20.60825], [3.865232, 4.275228, 18.636237], [7.420464, 4.275228, 25.162584], [3.865232, 0.17, 23.190572], [9.19808, 5.301535, 22.760326], [3.865232, 0.17, 21.038496], [9.19808, 5.301535, 20.60825], [7.420464, 4.275228, 18.636237]]}, "relaxed": {"symbols": ["Ga", "Ge", "Te", "Ge", "Ga", "Te", "Ga", "Ge", "Te", "Ge", "Ga", "Te", "Ga", "Ge", "Te", "Ge", "Ga", "Te", "Br", "Hf", "N", "N", "Hf", "Br", "Br", "Hf", "N", "N", "Hf", "Br", "Br", "Hf", "N", "N", "Hf", "Br", "Br", "Hf", "N", "N", "Hf", "Br"], "cell": [[7.110464, 0.0, 0.0], [3.555233, 6.157842, 0.0], [0.0, 0.0, 32.377781]], "positions": [[-2.5e-05, -0.0011, 13.896066], [-3.5e-05, -0.000129, 11.461012], [2.37389, -0.007639, 15.128704], [4.739766, 4.107055, 10.67096], [4.741657, 4.102838, 8.237867], [2.36962, 0.000121, 7.000227], [3.553223, 2.053355, 13.891919], [3.554865, 2.052578, 11.45744], [5.928252, 2.062631, 15.12072], [8.297558, 6.157814, 10.670437], [8.292494, 6.158652, 8.237658], [5.925797, 2.052714, 7.0], [7.11245, 4.10711, 13.885228], [7.111203, 4.105682, 11.455832], [9.474151, 4.103915, 15.133336], [1.183909, 2.051197, 10.670552], [1.186682, 2.055515, 8.237665], [9.480792, 4.106129, 7.000395], [2.087523, 1.195788, 25.377683], [2.087801, 3.24961, 23.389865], [3.865153, 2.222546, 22.942474], [2.087798, 3.250771, 21.213703], [3.865233, 2.222267, 20.769208], [2.084226, 1.205966, 18.784758], [5.642652, 1.196104, 25.377781], [5.643317, 3.248945, 23.389987], [7.421258, 2.222602, 22.942548], [5.643728, 3.24868, 21.214076], [7.421095, 2.222261, 20.768275], [5.63912, 1.184644, 18.793862], [3.864788, 4.274662, 25.377635], [0.310573, 0.169784, 23.390315], [5.642759, 5.300703, 22.942915], [0.311139, 0.169201, 21.215167], [5.642733, 5.300769, 20.766543], [3.873655, 4.276021, 18.778094], [7.420356, 4.274689, 25.377563], [3.864923, 0.169544, 23.390093], [9.198066, 5.302363, 22.942742], [3.863696, 0.16851, 21.214669], [9.198096, 5.302132, 20.767649], [7.416599, 4.274147, 18.769806]]}}, "notes_on_the_results": {"warnings": ["One barrier is too near zero for this method to settle the type of alignment."]}, "run_times": ["r²SCAN+rVV10 relaxation of a free sheet in VASP, on 8×8 k-points (6 atoms): 556 s on 16 vCPUs (AMD EPYC).", "r²SCAN and HSE06 bands of a free sheet in VASP, on 12×12 k-points (6 atoms): 1,013 s on 16 vCPUs (AMD EPYC).", "r²SCAN bands of a free sheet with spin–orbit coupling in VASP, on 24×24 k-points (6 atoms): 362 s on 16 vCPUs (AMD EPYC).", "r²SCAN+rVV10 relaxation of a free sheet in VASP, on 9×9 k-points (6 atoms): 407 s on 16 vCPUs (AMD EPYC).", "r²SCAN and HSE06 bands of a free sheet in VASP, on 18×18 k-points (6 atoms): 1,938 s on 16 vCPUs (AMD EPYC).", "r²SCAN bands of a free sheet with spin–orbit coupling in VASP, on 36×36 k-points (6 atoms): 774 s on 16 vCPUs (AMD EPYC).", "r²SCAN+rVV10 search for the stack's spacing in VASP, on 3×3 k-points (42 atoms): 1,515 s on 16 vCPUs (AMD EPYC).", "r²SCAN+rVV10 relaxation of the stack in VASP, on 3×3 k-points (42 atoms): 2,340 s on 16 vCPUs (AMD EPYC).", "r²SCAN+rVV10 energy and dipole of the stack in VASP, on 3×3 k-points (42 atoms): 848 s on 16 vCPUs (AMD EPYC).", "r²SCAN+rVV10 energy and dipole of the stack's lower sheet in VASP, on 3×3 k-points (18 atoms): 438 s on 16 vCPUs (AMD EPYC).", "r²SCAN+rVV10 energy and dipole of the stack's upper sheet in VASP, on 3×3 k-points (24 atoms): 545 s on 16 vCPUs (Intel Xeon)."]}